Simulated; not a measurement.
{"formula": "SrCa3Si2", "space_group": "Pmc2_1", "property": "Seebeck coefficient against doping and temperature", "of": {"carriers": "holes"}, "method": {"name": "Boltzmann equation at a constant relaxation time, on HSE06's bands with spin–orbit coupling, as our own script fitted them to its levels and r²SCAN's", "program": "The DFT code and BoltzTraP2 26.3.1", "known_error": "In our tests on 16 doped crystals with gaps under 1 eV in r²SCAN, it missed 66 measured coefficients by 20 μV/K in the median, and nine in ten by under 70. Our checks add no k-points between the lines that a note describes, so a value can occasionally be off by several times what they show, above all where many bands cross near an edge, as in a supercell."}, "notes": ["Each mass is that of one parabolic band with as many holes and the same conductivity or Seebeck coefficient. Those are of the holes alone, and count the undoped crystal's own among them.", "The values without an axis are for grains of all orientations side by side.", "While one sign of carrier conducts, the coefficient depends on how the relaxation time changes with energy, and not on its length. The second set of values has scattering in proportion to the density of states, which in doped crystals missed measurements by more, nearly always falling short, and sometimes had the wrong sign.", "The highest power factor is sought among the dopings of 10¹⁷ to 10²¹ per cm³ that give the coefficient the carriers' own sign, and leave the Fermi level within 0.5 eV of the gap.", "Doping only moves the Fermi level in the static crystal's bands, which is crude at 10²¹ per cm³. Phonon drag and polarons are left out, and whether the crystal can be so doped or so heated isn't calculated."], "caution": "Some of these results are doubtful; see the notes after them.", "values": {"net_doping_per_cm3": [1e+18, 1e+19, 1e+20, 1e+21], "seebeck_coefficient_microvolt_per_K": {"300 K": [478, 284, 122, 42], "600 K": [582, 386, 200, 76], "900 K": [204, 449, 267, 116]}, "seebeck_coefficient_with_scattering_by_density_of_states_microvolt_per_K": {"300 K": [423, 228, 73, -34], "600 K": [511, 318, 132, -20], "900 K": [-206, 345, 186, 16]}, "seebeck_coefficient_by_axis_microvolt_per_K": {"a": {"300 K": [508, 314, 150, 92], "600 K": [649, 458, 275, 141], "900 K": [-150, 513, 354, 186]}, "b": {"300 K": [493, 298, 128, 68], "600 K": [591, 395, 208, 105], "900 K": [-25, 456, 286, 144]}, "c": {"300 K": [473, 279, 118, 13], "600 K": [570, 373, 185, 39], "900 K": [477, 430, 239, 73]}}, "conductivity_over_relaxation_time_1e18_per_ohm_m_s": {"300 K": [0.052, 0.51, 4.4, 22], "600 K": [0.039, 0.39, 3.5, 19], "900 K": [0.049, 0.27, 2.5, 16]}, "conductivity_over_relaxation_time_by_axis_1e18_per_ohm_m_s": {"a": {"300 K": [0.014, 0.14, 1.4, 20], "600 K": [0.015, 0.15, 1.5, 17], "900 K": [0.049, 0.15, 1.5, 15]}, "b": {"300 K": [0.013, 0.12, 1.2, 5.6], "600 K": [0.01, 0.1, 0.95, 5.7], "900 K": [0.018, 0.076, 0.71, 5.0]}, "c": {"300 K": [0.13, 1.3, 11, 40], "600 K": [0.092, 0.91, 8.1, 35], "900 K": [0.079, 0.58, 5.3, 28]}}, "undoped_seebeck_coefficient_microvolt_per_K": {"600 K": -294, "900 K": -255}, "undoped_seebeck_coefficient_with_scattering_by_density_of_states_microvolt_per_K": {"600 K": -609, "900 K": -416}, "undoped_seebeck_coefficient_by_axis_microvolt_per_K": {"a": {"600 K": -682, "900 K": -462}, "b": {"600 K": -511, "900 K": -432}, "c": {"600 K": 381, "900 K": 173}}, "undoped_conductivity_over_relaxation_time_1e18_per_ohm_m_s": {"600 K": 0.002, "900 K": 0.051}, "undoped_conductivity_over_relaxation_time_by_axis_1e18_per_ohm_m_s": {"a": {"600 K": 0.0032, "900 K": 0.08}, "b": {"600 K": 0.00086, "900 K": 0.025}, "c": {"600 K": 0.0021, "900 K": 0.049}}, "undoped_carriers_of_each_sign_per_cm3": {"600 K": 1.6e+16, "900 K": 5.2e+17}, "fermi_level_below_the_valence_band_top_eV": {"300 K": [-0.08, -0.02, 0.07, 0.25], "600 K": [-0.23, -0.11, 0.03, 0.22], "900 K": [-0.4, -0.23, -0.05, 0.18]}, "conductivity_mass_in_electron_masses": {"300 K": [0.54, 0.55, 0.65, 1.3], "600 K": [0.72, 0.73, 0.8, 1.5], "900 K": [1.0, 1.1, 1.1, 1.8]}, "seebeck_mass_in_electron_masses": {"300 K": [0.89, 0.89, 0.99, 1.4], "600 K": [1.0, 1.0, 1.0, 1.3], "900 K": [1.2, 1.2, 1.2, 1.4]}, "highest_power_factor_over_relaxation_time_1e10_W_per_m_K2_s": {"300 K": 6.5, "600 K": 15, "900 K": 23}, "doping_at_that_power_factor_per_cm3": {"300 K": 1e+20, "600 K": 2e+20, "900 K": 4e+20}, "seebeck_coefficient_at_that_power_factor_microvolt_per_K": {"300 K": 124, "600 K": 157, "900 K": 163}, "gap_of_these_bands_eV": 0.81}, "structure": {"cell": {"a": 4.876, "b": 9.045, "c": 7.881}, "sites": [["Sr", "2a", 0, 0.0704, 0], ["Ca", "2a", 0, 0.3294, 0.3695], ["Ca", "2b", 0.5, 0.1801, 0.6691], ["Ca", "2b", 0.5, 0.4265, 0.043], ["Si", "2a", 0, 0.357, 0.7565], ["Si", "2b", 0.5, 0.1485, 0.28]], "relaxed_in": "r²SCAN", "starting_structure": "a calculated one from the Alexandria database"}, "ground_state": {"method": "r²SCAN", "program": "dft", "energy_above_hull_meV_per_atom": 6, "magnetic_order": "none"}, "notes_on_the_results": {"notes": ["The bands are r²SCAN's, corrected by a fit to HSE06's own levels at 38 k-points. Near the edges the fit misses a point that is left out of it by about 7 meV, on average.", "The bands have a gap of 0.81 eV, against a gap of 0.64 eV in r²SCAN with spin–orbit coupling. HSE06 was made self-consistent on a thin k-mesh, which can widen a narrow gap by about 0.05 eV.", "Within 0.3 eV of their top, the valence bands have maxima at Γ (one valley) and at the zone-boundary point k = (0, 0.5, 0) (one valley, 0.29 eV lower). Here k is in the reciprocal axes of the conventional cell. Valleys with a barrier of under 15 meV between them count as one. Where two bands cross, the interpolation can make the crossing look like a valley.", "The sums count the calculated bands' states within 1.2 eV of the band edges, with BoltzTraP2's limit on the Fermi function's argument (fd._FD_XMAX) set to 60. For the second set, our script finds the mean squared velocity at each energy in bins of 0.005 meV, on up to eight randomly shifted k-meshes.", "BoltzTraP2 interpolated the bands from 623 k-points that symmetry leaves distinct, and misses further points near the edges by about 1 meV. The crystal's lattice planes lie up to 9.0 Å apart, so each k-point near a band edge was put on a line of 12 across the zone, at right angles to those planes. As a check, the sums were repeated with lines of half as many, and with a Fourier series that is smoother from one line to the next, each time with other random shifts. That changes the given tables of Seebeck coefficients and conductivities by 5% or less, with a coefficient's size taken as at least 86 μV/K and at most 500.", "The undoped crystal's own electrons and holes change the coefficient by 10 μV/K or more up to 10¹⁸ per cm³ at 900 K, and the second set's often at heavier doping and lower temperature too. Those values hang on the gap, and on giving electrons and holes the same relaxation time.", "The undoped values hang on the gap, and the coefficient above all on the assumption that electrons and holes have the same relaxation time. At 600 K they hold only for a perfect crystal, since a real one's defects can outnumber so few carriers. At 300 K so few carriers cross the gap that they aren't given.", "The remaining notes are on the crystal's structure and ground state.", "At its size, the gap in r²SCAN is typically 20 to 40% too narrow, by our tests, and can be under half the real one."]}, "run_times": {"this_property": ["r²SCAN+SOC single point with band energies, 8 runs (12 atoms, 48 k-points): from 17 s (bands at 2 k-points) to 61 s (bands at 98 k-points) on 16 vCPUs, summing to 4.1 min.", "Gaussian-process model of a hybrid's correction to the bands, 3 runs: 1 to 3 s each on 4 vCPUs (AMD EPYC), summing to 6 s.", "HSE06+SOC single point with band energies, 2 runs (12 atoms, 18 k-points, light settings): 2.5 min (bands at 12 k-points) and 3.4 min (bands at 18 k-points) on 16 vCPUs (AMD EPYC).", "r²SCAN+SOC single point with band energies, 3 runs (12 atoms, 48 k-points, bands at 132 k-points): 67 s to 5.0 min each on 16 vCPUs (Intel Xeon), summing to 7.8 min.", "BoltzTraP2, band interpolation and Boltzmann transport, 3 runs (12 atoms, 30 bands): from 32 s to 67 s (both of those: 623 irreducible k-points) on 4 vCPUs (Intel Xeon), summing to 2.6 min.", "BoltzTraP2, band interpolation and search for valleys (12 atoms, 30 bands, 233 irreducible k-points): 11 s on 4 vCPUs (Intel Xeon).", "Together these used 4.9 vCPU-hours."]}}